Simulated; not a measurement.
{"formula": "BaLaSb2Se6", "space_group": "P2_1/c", "property": "refractive index and optical absorption", "method": {"name": "r²SCAN+rVV10 by independent particles, moved to HSE06's gap, without excitons, local fields, phonons or spin–orbit coupling", "program": "dft", "known_error": "In our tests on 54 crystals with direct gaps over 1.2 eV, it missed the refractive index measured below the gap by 3% on average, while Abbe numbers were about a quarter too high, and absorption near the edge was often only half the measured."}, "notes": ["The onsets share the error of HSE06's gap. In our tests on 150 semiconductors to which it gave 1 to 4 eV, HSE06 missed the measured gap by 0.3 eV on average, and was up to about 1 eV too narrow in ionic ones.", "Coordinates of k are in the reciprocal axes of the conventional cell.", "The remaining notes are on the crystal's structure and ground state.", "Without spin–orbit coupling, a narrow gap in r²SCAN+rVV10 of a compound of Sb, Te, Hg or Tl can be too wide as well as too narrow."], "caution": "Some of these results are doubtful; see the notes after them.", "structure": {"cell": {"a": 4.397, "b": 15.309, "c": 16.874, "beta": 92.68}, "sites": [["Ba", "4e", 0.2378, 0.2101, 0.3273], ["La", "4e", 0.2046, 0.1268, 0.5929], ["Sb", "4e", 0.202, 0.6304, 0.4732], ["Sb", "4e", 0.2303, 0.5263, 0.6967], ["Se", "4e", 0.1692, 0.5337, 0.2055], ["Se", "4e", 0.1943, 0.0875, 0.9104], ["Se", "4e", 0.2465, 0.1715, 0.1281], ["Se", "4e", 0.2686, 0.7086, 0.0226], ["Se", "4e", 0.2797, 0.6734, 0.7791], ["Se", "4e", 0.3269, 0.0137, 0.4418]], "relaxed_in": "r²SCAN+rVV10", "starting_structure": "a calculated one from the Materials Project"}, "values": {"refractive_index_at_long_wavelengths": 3.26, "electronic_permittivity": 10.6, "refractive_index_at_589_nm": 4.06, "refractive_index_at_589_nm_by_polarisation": {"along b": 3.52, "at 36° from c": 4.01, "at 39° from a": 4.64}, "birefringence_at_long_wavelengths": 0.486, "birefringence_at_589_nm": 1.126, "abbe_number": null, "onset_of_direct_absorption_at_1_per_μm_eV": 1.64, "onset_above_band_gap_eV": 0.55, "onset_of_direct_absorption_at_10_per_μm_eV": 2.06, "direct_absorption_at_589_nm_per_μm": 11, "efficiency_of_an_ideal_solar_cell_0.5_μm_thick_by_direct_absorption_percent": 17.3}, "ground_state": {"method": "r²SCAN+rVV10", "program": "dft", "energy_above_hull_meV_per_atom": 0, "magnetic_order": "none"}, "notes_on_the_results": {"notes": ["Every transition is moved up by 0.33 eV, which makes the least direct gap 1.60 eV, as in HSE06. The band gap in HSE06 is 1.08 eV, and without phonons nothing is absorbed between the two.", "The transition across r²SCAN+rVV10's least direct gap, at a point near k = (0.02, 0, 0.43), is weak: its Kane energy 2|p|²/m is 0.38 eV, as a mean over polarisations. Several states lie at each end, and the Kane energy is summed over those at one end. The first transition at that point whose mean Kane energy is 1 eV or more lies 0.90 eV higher.", "Some polarisation reaches 1 per μm at 1.61 eV, and at 1.74 eV all of them do, a spread of 0.13 eV. The first polarisation lies at 16° from c and the last at 13° from a, 90° apart.", "Up to 9 eV, the mean ε₂, smoothed by 0.1 eV, has a peak of 15 at 2.9 eV.", "Light of 589 nm lies above the direct gap, so the index there is the real part of a complex one, which we haven't tested and which can change fast with the wavelength. The mean index rises by 0.4801 from 656 to 486 nm, for an Abbe number of 6.4, which doesn't count, since the crystal absorbs at or near those wavelengths.", "Sunlight (AM1.5G) offers 44.5 mA/cm² above the band gap of 1.08 eV, of which a film 500 nm thick on a mirror, with no reflection at its front, absorbs 24.2 by direct transitions. With only the radiative loss of a perfect absorber with that gap, a film's efficiency would be 17.3%. With so indirect a gap a real film also absorbs with a phonon's help, as silicon does, and could be far more efficient.", "Local fields, which are strong in a molecule or a molecular ion, would lower the index most along its bonds, and can halve the birefringence. If p, d or f levels of Sb form a band edge, spin–orbit coupling mixes them, which can brighten a weak or forbidden transition, though not one that parity forbids, and can shrink the spread between polarisations. r²SCAN+rVV10 misplaces the f levels of La, so the transitions from or to them are unreliable."]}, "run_times": {"this_property": ["HSE06 single point with band energies (40 atoms, 4 k-points, bands at 10 k-points): 1.7 min on 32 vCPUs (AMD EPYC).", "r²SCAN+rVV10 single point with independent-particle optics (40 atoms, 32 k-points, 562 bands, k·p interpolation between the k-points): 4.0 min on 16 vCPUs (AMD EPYC).", "r²SCAN+rVV10 single point with independent-particle optics (40 atoms, 32 k-points, 1 k-point for the optics, 129 empty bands): 1.9 min on 16 vCPUs (AMD EPYC).", "Together these used 2.5 vCPU-hours."]}}